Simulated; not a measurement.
{"formula": "BiCuTe2", "space_group": "P2/m", "property": "orbital make-up of the electronic states", "method": {"name": "r²SCAN+rVV10, with Löwdin's projections of the states", "program": "our DFT code", "known_error": "In our tests on 61 crystals, our DFT code and VASP agreed within 0.05 eV on a centre and 1 point on a share nine times in ten, but another choice of orbitals often changes a share by 10 to 60% of itself, and typically moves a centre by 0.1 eV, or by 0.3 for an early metal's d and 0.7 for a metal's p."}, "notes": ["Our DFT code projects the states on free atoms' orbitals, made orthogonal by Löwdin's method, and our own script averages over energy, so counts and shares are approximate.", "A shell's centre is the mean energy of the middle 80% of its filled states, over all its element's atoms, and its marks are the means around their 10% and 90% points. Its count includes its share of the bonds, so a formally empty shell has one too.", "Energies are from the valence-band top, and states are counted down to −12 eV, or −17 for Bi 6s, Bi 6p, Te 5s and Te 5p. A shell may have gaps between its marks, so its centre is a mean and needn't be a level. Weight in a distant band can pull a mark far out, and the centre too.", "The shares of the highest filled and the lowest empty state are means over any states that are degenerate with them. Those within 0.3 eV can differ, since a flatter band nearby can outweigh that state.", "The rest of the states lies in shells that aren't named, such as most elements' outer s, or in no orbital, as between the atoms. Most metals' empty p shells aren't projected on, so their neighbours' counts and shares take in part of that weight.", "These states are calculated without spin–orbit coupling, which would split Bi 6p and Te 5p, and could mix or swap the make-up of the band edges.", "The remaining notes are on the crystal's structure and ground state.", "r²SCAN+rVV10 puts Cu's and Ag's filled d levels too high, so such a compound's gap is typically 0.6 to 1.1 eV too narrow, and can close.", "With spin–orbit coupling a gap in r²SCAN+rVV10 is usually too narrow, so it needn't be nearer the real one than the gap without."], "caution": "The crystal's structure or ground state is in some doubt; see the notes after the results.", "values": {"filled_shells": {"Bi 6s": {"electrons_per_atom": 2.0, "centre_eV": -11.05, "lower_mark_eV": -13.2, "upper_mark_eV": -4.9}, "Bi 6p": {"electrons_per_atom": 2.6, "centre_eV": null, "lower_mark_eV": null, "upper_mark_eV": -1.4}, "Cu 3d": {"electrons_per_atom": 9.8, "centre_eV": -2.42, "lower_mark_eV": -3.6, "upper_mark_eV": -1.3}, "Te 5s": {"electrons_per_atom": 1.8, "centre_eV": -11.27, "lower_mark_eV": -12.8, "upper_mark_eV": -7.5}, "Te 5p": {"electrons_per_atom": 4.5, "centre_eV": -2.85, "lower_mark_eV": -5.3, "upper_mark_eV": -0.7}}, "shares_within_0.3_eV_of_the_valence_band_top_percent": {"Te 5p": 67, "Cu 3d": 21, "Bi 6s": 6, "Bi 6p": 3, "Te 5s": 1, "the rest": 3}, "shares_within_0.3_eV_of_the_conduction_band_bottom_percent": {"Bi 6p": 52, "Te 5s": 12, "Te 5p": 10, "Cu 3d": 3, "the rest": 23}, "shares_of_the_highest_filled_state_percent": {"Te 5p": 70, "Cu 3d": 18, "Bi 6s": 7, "the rest": 4}, "shares_of_the_lowest_empty_state_percent": {"Bi 6p": 58, "Te 5s": 15, "Cu 3d": 2, "Te 5p": 1, "the rest": 24}}, "structure": {"cell": {"a": 7.117, "b": 4.362, "c": 7.588, "beta": 92.96}, "sites": [["Bi", "1a", 0, 0, 0], ["Bi", "1f", 0, 0.5, 0.5], ["Cu", "2m", 0.3842, 0, 0.3583], ["Te", "2m", 0.2584, 0, 0.6783], ["Te", "2n", 0.2682, 0.5, 0.183]], "relaxed_in": "r²SCAN+rVV10", "starting_structure": "a calculated one from the Alexandria database"}, "ground_state": {"method": "r²SCAN+rVV10", "program": "our DFT code", "energy_above_hull_meV_per_atom": 77, "magnetic_order": "none"}, "notes_on_the_results": {"notes": ["Part of Bi 6p lies far down, among the s bands, which pull its lower mark down to −9.4 eV, and can pull its centre too, which comes out at −3.92 eV, so neither is given as a value.", "The remaining notes are on the crystal's structure and ground state.", "Another structure of this formula, one built by analogy with a form of BiCuS₂, in space group Pnma, lies 27 meV per atom below the crystal.", "Spin–orbit coupling takes the ground state's density of states at the Fermi level from 0.00 to 0.02 per eV per atom."]}, "run_times": {"this_property": ["Our DFT code, r²SCAN+rVV10 single point with density of states (8 atoms, 112 k-points, 832-point k-mesh for the density of states): 42 s on 16 vCPUs (Intel Xeon)."]}}